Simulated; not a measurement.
{"step": "CH2CHCH* + O* → CHCHCH* + OH*", "face": "Co(0001)", "about": "Part of a network of reactions for the thermal atomic layer deposition of Co on itself. The slab was cut from the crystal at rev-vdW-DF2's lattice (a = 2.478, c = 4.003 Å), and is 6.0 Å thick, with its lowest 50% of atoms held. It's a magnet in rev-vdW-DF2, with up to 1.7 μB on an atom, and the learned potentials that proposed its structures take no spin. In rev-vdW-DF2's tests of this slab with Cl, CO and an adatom, a finer k-mesh than the energies' moved an energy of adsorption by up to 0.02 eV (1.2%), a wider cell (where the site was the same) by 0.01 eV (0.7%), and more held layers by 0.02 eV (0.9%), where the percentages are of those energies' mean size. r²SCAN+rVV10 makes the clean slab a stronger magnet than rev-vdW-DF2 does (1.80 μB an atom against 1.67), and can stand apart on it: counted from CH₄ and H₂, it puts a C atom 0.67 eV higher, against at most 0.13 on the pure metals without spin.", "method": "Plane-wave PAW DFT in our DFT code. rev-vdW-DF2 made the structures and vibrations, from starts that learned potentials proposed, and r²SCAN+rVV10, optB88-vdW and RPBE are single points on those structures. optB88-vdW is close kin to rev-vdW-DF2, so their agreement shows little, and RPBE has no dispersion, so it binds large fragments too weakly. A star marks what is adsorbed. Each fragment is alone in its cell on a clean face, where a film that grows is crowded and rough. Energies are electronic, with no zero-point energy unless they say so. The slab is Co64, with its lowest 32 atoms held, in a cell of 0.85 nm² by 22.5 Å, with a dipole correction. Its k-mesh is 2×2 shifted for structures and 3×3 shifted for energies, which are extrapolated from a Gaussian smearing of 0.2 eV. Each energy had a search for lower electronic states. rev-vdW-DF2's also tested for a magnet, and the other methods have spin only where it found one. Wavenumbers are with the slab held still, so by the reduced mass the stretch of a bond to one of its atoms is too low, by up to about half where that atom is much the lighter. Reactants and products are each at their lowest found, and apart, from runs that aren't among those timed here. Atoms count as bonded within 1.22 times the sum of their covalent radii plus 0.1 Å, and hollows of different stacking aren't told apart.", "search": "The learned potential PET-MAD began 18 scans and 40 guesses with the bonds half made, and refined the lowest, which it also tried at 24 other places. Another learned potential climbed from 32 copies of the lowest tops. DFT tried 4 of the lowest paths, and a lower one may exist. Moves between sites and conformers are taken to be faster than the step. One calculator jumped between all these structures, which is the likely cause of any warning on its trajectory's energy.", "known_errors": ["Against 15 barriers of small molecules on Ru, Rh, Ir and NiAl, derived from measurements (three are those of functionals that match molecular beams, one of them RPBE), the mean absolute error was 0.41 eV (46% of the mean size) in rev-vdW-DF2, 0.50 (55%) in r²SCAN+rVV10, 0.35 (39%) in optB88-vdW and 0.16 (18%) in RPBE. On average rev-vdW-DF2 put the 7 from the gas 0.56 eV (77%) too low, the 5 splittings on the surface 0.29 eV (31%) too low and the 3 recombinations 0.28 eV (22%) too high. In rev-vdW-DF2, 29 differences between them of over 0.2 eV (0.87 on average) were 58% off, and 86% had the right sign. So rev-vdW-DF2 missed our pass mark (0.2 eV and 25%, with differences under 50% off and 85% right in sign). RPBE met it. Trends between faces are barely tested. No measured case had a halogen, a precursor or a large ligand, or was on Mo or a silicide.", "A random 162 steps were searched again on PET-MAD alone, about three times as hard and from another seed. In rev-vdW-DF2 its top was over 0.1 eV lower (about 14% of a typical barrier) in 24, and that much higher in 11. Only 10 of the lower ones were converged saddles that lead to the products, and those were at most 0.5 eV lower.", "As a test of the program alone, VASP made r²SCAN+rVV10 single points on the same structures for 1099 steps of smaller fragments without spin. Its barriers differed from our DFT code's by a mean 0.004 eV (0.6% of their mean size), and by at most 0.03."], "outcome": "The top is a saddle that was converged on DFT's forces, with a negative curvature along its mode. DFT relaxations from its two sides gave the structures before and after it. Those could stop at 0.05 eV/Å, so either may be a shelf and no true minimum.", "top_above_the_reactants_eV": {"rev-vdW-DF2": 1.09, "r²SCAN+rVV10": 1.11, "optB88-vdW": 1.12, "RPBE": 1.1, "range": "0.03 eV, 3% of their mean size (0.03 eV without RPBE)"}, "reaction_energy_eV": {"rev-vdW-DF2": 0.21, "r²SCAN+rVV10": 0.17, "optB88-vdW": 0.22, "RPBE": 0.25, "range": "0.08 eV, 38% of their mean size (0.05 eV without RPBE)", "signs": "agree"}, "rates": {"about": "By transition-state theory, at kT/h over the highest in free energy of the top and the two sides, with no tunnelling, diffusion or count of equivalent paths. Where two fragments meet, a constant is per site, and is to be multiplied by both coverages. The adsorbate's atoms vibrate harmonically on a rigid slab, with imaginary modes and those under 50 cm⁻¹ raised to that, which understates the entropy of what is loosely bound.", "°C": [200, 300, 400], "forward": {"rev-vdW-DF2_zero_point_change_to_the_top_eV": -0.12, "rev-vdW-DF2_prefactor_over_the_top_at_300_°C_per_s": "9.7e+12", "log10_rate_constant_per_s": {"rev-vdW-DF2": [2.6, 4.5, 5.8], "r²SCAN+rVV10": [2.4, 4.3, 5.6], "optB88-vdW": [2.3, 4.2, 5.5], "RPBE": [2.5, 4.4, 5.7], "range": [0.3, 0.3, 0.3], "range_without_RPBE": [0.3, 0.3, 0.3]}}, "backward": {"rev-vdW-DF2_zero_point_change_to_the_top_eV": -0.1, "rev-vdW-DF2_prefactor_over_the_top_at_300_°C_per_s": "4.7e+12", "log10_rate_constant_per_s": {"rev-vdW-DF2": [4.4, 5.9, 6.9], "r²SCAN+rVV10": [3.7, 5.3, 6.4], "optB88-vdW": [4.1, 5.6, 6.7], "RPBE": [4.7, 6.1, 7.1], "range": [1.0, 0.8, 0.7], "range_without_RPBE": [0.7, 0.6, 0.5]}}}, "in_rev-vdW-DF2": {"apart": {"CH2CHCH*": "C to 3 Co (×2); C to 1 Co; H to 1 Co", "O*": "O to 3 Co", "CHCHCH*": "C to 3 Co (×2); C to 1 Co", "OH*": "O to 3 Co"}, "along_the_path": {"before": {"eV_against_the_top_on_the_structures_mesh": -0.82, "parting_C5–H6_Å": 1.11, "forming_H6–O8_Å": 2.2, "bonded": "C to 3 Co (×2); C to 1 Co; O to 3 Co"}, "top": {"eV_against_the_top_on_the_structures_mesh": 0.0, "parting_C5–H6_Å": 1.48, "forming_H6–O8_Å": 1.27, "bonded": "C to 3 Co (×2); C to 1 Co; H to 1 Co; O to 3 Co"}, "after": {"eV_against_the_top_on_the_structures_mesh": -0.7, "parting_C5–H6_Å": 3.03, "forming_H6–O8_Å": 0.97, "bonded": "C to 3 Co (×2); C to 1 Co; O to 3 Co"}}, "at_the_top": {"bonds_to_the_slab_Å": {"C1–Co(s)": [1.93, 2.06, 2.09], "C3–Co(s)": [2.09], "C5–Co(s)": [2.02, 2.18, 2.31], "H6–Co(s)": [1.77], "O8–Co(s)": [1.9, 1.91, 2.11]}, "own_bonds_Å": {"C1–H2": 1.12, "C1–C3": 1.43, "C3–H4": 1.1, "C3–C5": 1.43, "C5–H7": 1.11}, "bader_charge_e": -1.48, "bader_charges_e": {"C1": -0.44, "H2": 0.03, "C3": -0.08, "H4": 0.05, "C5": -0.46, "H6": 0.38, "H7": 0.03, "O8": -0.99}, "work_function_eV": {"clean": 5.21, "with_it": 4.69}, "d_band_centre_of_the_bonded_atoms_when_clean_eV": -1.39, "moment_of_the_cell_μB": {"clean": 106.89, "with_it": 105.89}, "largest_move_of_a_slab_atom_Å": 0.13, "wavenumbers_cm-1": "1541i 184 203 250 325 328 383 409 446 490 594 685 757 894 991 1038 1100 1166 1232 1334 1425 2736 2899 2997", "structure_Å": "C1 0.00 0.00 1.48; H2 0.79 0.60 2.01; C3 -0.31 -1.23 2.13; H4 0.30 -1.55 2.99; C5 -1.36 -2.08 1.65; H6 -2.65 -1.36 1.70; H7 -1.47 -3.02 2.23; O8 -3.72 -0.77 1.36; Co(s) 0.12 -1.59 0.12; Co(s) -1.10 0.67 0.03; Co(s) 1.34 0.61 0.03; Co(s) -2.37 -1.61 -0.03; Co(s) -1.15 -3.70 0.03; Co(s) -3.61 0.64 0.08; Co(s) -4.89 -1.58 0.09"}}, "run_times": ["a search for a fragment's poses with the learned potential PET-MAD (71 atoms): 398 s on 16 vCPUs (AMD EPYC).", "a search for a step's saddles with the learned potential PET-MAD (72 atoms): 1,646 s on 16 vCPUs (AMD EPYC).", "rev-vdW-DF2 search for a saddle and its ends in our DFT code, with the learned potential PET-MAD choosing the steps, 2 runs (72 atoms): 1,222 to 2,407 s each on 16 vCPUs (Intel Xeon).", "rev-vdW-DF2 relaxation of a slab in our DFT code (64 atoms): 82 s on 16 vCPUs (Intel Xeon).", "rev-vdW-DF2 single point on a slab in our DFT code, with a search for lower electronic states, 3 runs (64 to 72 atoms): 138 to 363 s each on 16 vCPUs (Intel Xeon).", "r²SCAN+rVV10 single point on a slab in our DFT code, with a search for lower electronic states, 2 runs (64 to 72 atoms): 241 to 437 s each on 16 vCPUs (AMD EPYC, Intel Xeon).", "optB88-vdW single point on a slab in our DFT code, with a search for lower electronic states, 2 runs (64 to 72 atoms): 145 to 277 s each on 16 vCPUs (AMD EPYC, Intel Xeon).", "RPBE single point on a slab in our DFT code, with a search for lower electronic states, 2 runs (64 to 72 atoms): 124 to 135 s each on 16 vCPUs (AMD EPYC).", "searches for saddles and their ends with a learned potential, and not DFT (72 atoms): 15 s on one shared H100.", "rev-vdW-DF2 force constants of an adsorbate by finite differences in our DFT code, 2 runs (72 atoms): 396 to 498 s each on 16 vCPUs (AMD EPYC)."]}